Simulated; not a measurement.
{"formula": "Sc2RuAl3", "space_group": "P6_3/mmc", "property": "shifts of the vibrations at Γ with pressure", "method": {"name": "harmonic modes at Γ, from force constants by displacements in r²SCAN, in cells with 2% less and more volume, with the shape and atoms relaxed, in the same magnetic order", "program": "The DFT code, with our own scripts for the modes and their slopes", "known_error": "In our only test on a metal, Sb, the slope was nearly twice the measured one, while in 14 insulators without moments, half of 62 measured slopes, all under 10 cm⁻¹ per GPa, were met within 0.4."}, "notes": ["A Grüneisen parameter is −d ln ν/d ln V, and a slope is that times the frequency over the bulk modulus, both at zero pressure and 0 K.", "In our tests, two codes' Grüneisen parameters differed by up to 0.15 for lines above 170 cm⁻¹, and mostly by up to 0.4 for those from 90 to 150, and none under 90 was compared. For a line near 90 cm⁻¹ that pressure softens fast, they were −5.9 and −4.4.", "In our tests on 20 non-magnetic metals in r²SCAN, 1.5 times the k-points along each axis changed the highest line's Grüneisen parameter by 3% or less in 18, and by 10 and 14% in the other two.", "The k-points can move a metal's low modes far: in our tests a denser mesh raised one by half in one metal, and made a large imaginary one real in another."], "caution": "Some of these results are doubtful; see the notes after them.", "structure": {"cell": {"a": 5.281, "c": 8.528}, "sites": [["Sc", "4f", "1/3", "2/3", 0.0546], ["Ru", "2a", 0, 0, 0], ["Al", "6h", 0.8353, 0.6706, 0.25]], "relaxed_in": "r²SCAN", "starting_structure": "a calculated one from the Materials Project"}, "values": {"highest_mode_slope_cm-1_per_GPa": 6.4, "highest_mode_gruneisen_parameter": 1.58, "least_gruneisen_parameter_of_modes_from_50_cm-1": null, "modes": [{"frequency_cm-1": 126, "symmetry": "E2u", "allowed_in": "neither Raman nor infrared", "gruneisen_parameter": 2.5, "slope_cm-1_per_GPa": 2.6, "kinetic_energy_and_motion": "Sc 60%, Ru 33%"}, {"frequency_cm-1": 132, "symmetry": "E1u", "allowed_in": "infrared", "gruneisen_parameter": 2.1, "slope_cm-1_per_GPa": 2.4, "kinetic_energy_and_motion": "Ru 56%, Sc 40%"}, {"frequency_cm-1": 141, "symmetry": "E2u", "allowed_in": "neither Raman nor infrared", "gruneisen_parameter": 1.1, "slope_cm-1_per_GPa": 1.3, "kinetic_energy_and_motion": "Ru 64%, Sc 36%"}, {"frequency_cm-1": 164, "symmetry": "E2g", "allowed_in": "Raman", "gruneisen_parameter": 0.7, "slope_cm-1_per_GPa": 0.9, "kinetic_energy_and_motion": "Al 68%, Sc 32%"}, {"frequency_cm-1": 191, "symmetry": "A2g", "allowed_in": "neither Raman nor infrared", "gruneisen_parameter": 1.03, "slope_cm-1_per_GPa": 1.7, "kinetic_energy_and_motion": "Al 100%"}, {"frequency_cm-1": 194, "symmetry": "B1u", "allowed_in": "neither Raman nor infrared", "gruneisen_parameter": 0.97, "slope_cm-1_per_GPa": 1.6, "kinetic_energy_and_motion": "Al 100%"}, {"frequency_cm-1": 194, "symmetry": "B1g", "allowed_in": "neither Raman nor infrared", "gruneisen_parameter": 1.12, "slope_cm-1_per_GPa": 1.8, "kinetic_energy_and_motion": "Sc 98%"}, {"frequency_cm-1": 196, "symmetry": "A2u", "allowed_in": "infrared", "gruneisen_parameter": 1.35, "slope_cm-1_per_GPa": 2.2, "kinetic_energy_and_motion": "Sc 60%, Ru 39%"}, {"frequency_cm-1": 200, "symmetry": "E1g", "allowed_in": "Raman", "gruneisen_parameter": 1.39, "slope_cm-1_per_GPa": 2.4, "kinetic_energy_and_motion": "Sc 98%"}, {"frequency_cm-1": 205, "symmetry": "B2u", "allowed_in": "neither Raman nor infrared", "gruneisen_parameter": null, "slope_cm-1_per_GPa": null, "kinetic_energy_and_motion": "Sc 56%, Ru 44%"}, {"frequency_cm-1": 215, "symmetry": "A1g", "allowed_in": "Raman", "gruneisen_parameter": 1.02, "slope_cm-1_per_GPa": 1.9, "kinetic_energy_and_motion": "Sc 100%"}, {"frequency_cm-1": 219, "symmetry": "E1u", "allowed_in": "infrared", "gruneisen_parameter": 1.39, "slope_cm-1_per_GPa": 2.6, "kinetic_energy_and_motion": "Al 67%, Sc 27%"}, {"frequency_cm-1": 220, "symmetry": "E2g", "allowed_in": "Raman", "gruneisen_parameter": 1.71, "slope_cm-1_per_GPa": 3.2, "kinetic_energy_and_motion": "Sc 66%, Al 34%"}, {"frequency_cm-1": 238, "symmetry": "B2u", "allowed_in": "neither Raman nor infrared", "gruneisen_parameter": 1.01, "slope_cm-1_per_GPa": 2.0, "kinetic_energy_and_motion": "Ru 55%, Sc 44%"}, {"frequency_cm-1": 267, "symmetry": "E1g", "allowed_in": "Raman", "gruneisen_parameter": 1.31, "slope_cm-1_per_GPa": 3.0, "kinetic_energy_and_motion": "Al 98%"}, {"frequency_cm-1": 279, "symmetry": "E2u", "allowed_in": "neither Raman nor infrared", "gruneisen_parameter": 1.32, "slope_cm-1_per_GPa": 3.1, "kinetic_energy_and_motion": "Al 93%"}, {"frequency_cm-1": 285, "symmetry": "B1g", "allowed_in": "neither Raman nor infrared", "gruneisen_parameter": 1.39, "slope_cm-1_per_GPa": 3.4, "kinetic_energy_and_motion": "Al 98%"}, {"frequency_cm-1": 317, "symmetry": "A2u", "allowed_in": "infrared", "gruneisen_parameter": 1.64, "slope_cm-1_per_GPa": 4.4, "kinetic_energy_and_motion": "Al 69%, Ru 24%"}, {"frequency_cm-1": 346, "symmetry": "E1u", "allowed_in": "infrared", "gruneisen_parameter": 1.64, "slope_cm-1_per_GPa": 4.8, "kinetic_energy_and_motion": "Al 99%"}, {"frequency_cm-1": 353, "symmetry": "E2g", "allowed_in": "Raman", "gruneisen_parameter": 1.65, "slope_cm-1_per_GPa": 4.9, "kinetic_energy_and_motion": "Al 98%"}, {"frequency_cm-1": 469, "symmetry": "B2u", "allowed_in": "neither Raman nor infrared", "gruneisen_parameter": 1.62, "slope_cm-1_per_GPa": 6.4, "kinetic_energy_and_motion": "Al 99%"}, {"frequency_cm-1": 477, "symmetry": "A1g", "allowed_in": "Raman", "gruneisen_parameter": 1.58, "slope_cm-1_per_GPa": 6.4, "kinetic_energy_and_motion": "Al 100%"}], "bulk_modulus_GPa": 118, "percent_change_of_axes_for_1_percent_of_volume": {"a": 0.37, "c": 0.26}}, "ground_state": {"method": "r²SCAN", "program": "dft", "energy_above_hull_meV_per_atom": 0, "magnetic_order": "ferromagnetic", "kind_of_order_is_decided_in_this_method": false}, "notes_on_the_results": {"notes": ["The line at 205 cm⁻¹ moves too unevenly on the two sides to have a single slope. Squeezing and stretching give Grüneisen parameters of −0.13 and 1.29. Any other figure for such a line is the mean of the two sides', and counts as no value.", "If it's really a metal, free electrons largely hide the infrared lines.", "A separate calculation of its harmonic spectrum, by frozen waves, found no imaginary mode at its own wavevectors.", "The remaining notes are on the crystal's structure and ground state.", "The magnetic order is undecided, since the lowest states are too close to rank with confidence. DFT often gives a metal weak moments that the real one lacks, so this one's may not be real."]}, "run_times": {"this_property": ["r²SCAN relaxation in a fixed cell, 5 runs (12 atoms, 600 k-points, spin-polarised): from 20 s (2 steps) to 36 s (3 steps) on 16 vCPUs (AMD EPYC), summing to 2.1 min.", "r²SCAN finite-difference Γ-point phonons with their ground state, 3 runs (12 atoms, 600 k-points, spin-polarised): 4.5 to 5.8 min each on 16 vCPUs (AMD EPYC), summing to 15 min.", "Together these used 4.5 vCPU-hours."]}}